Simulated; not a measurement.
{"title": "A matched pair for the selective deposition of Ir: Ir(acac)₃, with no inhibitor, on Ru(0001) and on Si₃N₄", "precursor": "Ir(acac)₃ [tris(acetylacetonato)iridium]", "co-reactant": "H₂ [hydrogen]", "series": ["Selective deposition: each precursor, with no inhibitor, on two surfaces. The first is bare Ru(0001), and the second is amorphous Si₃N₄ with 4.3 NH₂ and 4.3 NH per nm²"], "method": "Plane-wave PAW DFT, on periodic slabs. Learned potentials quenched any glass and proposed the poses and paths, and r²SCAN+rVV10 refined the lowest, so it gives the structures, bond lengths and charges. The other functionals' energies are single points on those structures, with hybrids only where the slab has a gap. A lower pose or path may exist, and only a few sorts of first reaction were searched.", "known_errors": "Such calculations failed our test of whether they predict a measured selectivity. A kinetic rule, which we fixed beforehand, turned their energies into a call of growth on one surface, on the other, or with no selectivity. It was right for 22 of 50 published cases (44%), where always saying “no selectivity” is right for 25. Of the 25 selective cases it got 6 and had 3 backwards, and it called 9 of the other 25 selective. Where all the functionals agreed it was right for 19 of 38. On 24 further cases it got 11, as does that same guess. This tests the slabs, the energies and that rule together, and says nothing of any one energy's accuracy. The simpler comparisons of rates that are given here weren't tested themselves, and neither they nor the methods' agreement should be read as a forecast of whether or where a film grows. Each surface is one small, ideal patch, which is taken to stay as it is. A rate is that of the most reactive site that was found, however scarce, so a face with few such sites can seem as reactive as one with many. Steps, grain boundaries, dirt, later reactions, the precursor's decomposition in the gas and the growth of nuclei are left out, so a ratio of first steps' rates isn't a film's selectivity. This method's transition states missed our check against measurements: r²SCAN+rVV10 put 18 of 19, mostly of small molecules on silicon and metals, lower against the gas than experiments do, and was off by 0.38 eV on average (76% of their mean size, or 3.7 decades in a rate at 250 °C), and rev-vdW-DF2 by 0.30 eV (59%). A second check judged r²SCAN+rVV10's mean errors by pass marks that we fixed beforehand. Its measurements are mostly of small molecules, and its desorptions mostly of weakly bound ones, near 200 K. The 55 free-energy barriers to desorption from metals were 22% off, mostly too high, which passes, but is no better than guessing one value for all (rev-vdW-DF2 was 30% off, mostly too low, and misses). Without Au and Ag r²SCAN+rVV10's error is 32%, which would miss. The 31 on bare oxides and graphite were 18% off, which passes (rev-vdW-DF2 was 29% off, and misses). The 20 prefactors of desorption were 1.5 decades off, mostly too high, which only just passes, but is no better than guessing one value for all. The 16 free-energy barriers to a first reaction on metals were 26% off, mostly too low, which misses (rev-vdW-DF2 was 26% off, mostly too low, and misses). The 14 free-energy barriers to a layer's decomposition on metals were 51% off, mostly too high, which misses, and is no better than guessing one value for all (rev-vdW-DF2 was 50% off, and misses). The worst was four times too high, in a perfect layer that left its fragments no free site, and 3 more layers gave no value. The 10 chances that a precursor reacts at a collision were 4.2 decades off, too high in 8, which misses, and is no better than guessing one value for all (rev-vdW-DF2 was 4.0 decades off, too high in 8, and misses). About half of those references are our estimates from the dose that saturates a face, whereas the calculation is for its best site. The 12 chances that H₂ or CH₄ reacts at a collision with a metal were 1.6 decades off, too high in 12, which passes (rev-vdW-DF2 was 1.0 decades off, too high in 10, and passes). The 43 full layers' densities were 27% off, which misses. On metals the outcome was right for 42 of 43 molecules that react on heating, and 18 of 27 that leave whole, which misses. Another 5 of its slowest cases hadn't ended. No rate was checked for a precursor of Mo, Ru or Hf, on a native oxide, or for any precursor on a layer. The Si₃N₄ slab isn't in its lowest form. The values here count from the slab as it was prepared, unless they say otherwise.", "definitions": "Energies are electronic ones, in eV, with no zero-point term. A binding energy, a top and a reaction energy count from the surface and the molecule apart, and are negative where they lie lower. A reaction's top is its highest saddle, or what stands in for one, and its products may lie higher still. Its barrier is that top above the whole molecule's bound state, as it's given. No barrier was searched between that state and the gas or a path's start, so the desorption barrier is taken as the binding's size. A reaction's values are those of the site where its path was followed, and its product may lie lower at another. A table of the fastest reaction's rates takes each method's own fastest at each temperature. A star marks what is bound to the surface, and ·H a molecule or ligand that has taken up a hydrogen.", "rates": {"about": "Rates are by transition-state theory, from each named method's energies on r²SCAN+rVV10's structures, with a value for each temperature. The spread is the range of the methods' logarithms. rev-vdW-DF2 and optB88-vdW are close kin, so their agreement shows little. Gases are ideal, with their translation, rigid rotation, symmetry number and spin. Calculated vibrations are r²SCAN+rVV10's harmonic ones, of the whole molecule and of the surface's light atoms that it engages. A small imaginary one counts as real, and any under 50 cm⁻¹ is raised to that. Estimated vibrations come from a rule of ours, which turns a gas's rigid motions into soft vibrations and is fitted to calculated ones, so their prefactors are only typical ones. On 919 calculated states, most of them outside that fit, it misses the free energy's thermal part by 12% on average (about 13-fold in a rate at 280 °C), and by far more with bulky ligands, so it's shifted to match a like calculated state where there is one. Every site is taken to cover 0.2 nm², to match the calculated one, to ignore its neighbours and to trap each molecule that strikes it while it's empty. Desorption follows from that by detailed balance. “At once” marks a constant over kT/h, about 10¹³ s⁻¹, where this theory fails and no spread is given. A reaction's rate is how fast an unreacted site is converted for good, if that were its only reaction. A product can fall back until its by-product leaves, or until a further step uses it up, which is assumed to take a second. Only the time that a site spends unreacted is counted, so a rate can exceed that step's. An H atom that splits off an arriving molecule on a metal is assumed not to return. The rate includes the wait for a molecule, so it can't exceed the collisions, and methods that all reach that limit may still differ on the barrier. Tunnelling, other conformers and a weakly bound molecule's free gliding are left out, so the spread isn't the whole error. These are single steps on an ideal face, and not rates of growth.", "celsius": [150, 250, 350], "pressures_Pa": {"precursor": 10, "co-reactant": 100}}, "surfaces": {"Ru(0001)": {"is": "bare Ru(0001)", "work_function_eV": {"r²SCAN+rVV10": 5.14}}, "Si₃N₄": {"is": "amorphous Si₃N₄ with 4.3 NH₂ and 4.3 NH per nm²", "note": "This is one patch of 1.2 nm² of one glass, whose sites differ from each other and from other patches'. Its top has tetrahedra that share an edge, which may be unusually reactive.", "slab's_band_edges_from_the_vacuum_eV": {"r²SCAN+rVV10": {"highest_filled": -4.53, "lowest_empty": -0.76}, "HSE06-D3(BJ)": {"highest_filled": -5.15, "lowest_empty": -0.75}}}}, "precursor_on_the_clean_surfaces": {"Ru(0001)": {"cell": "1.57 nm², 100 atoms before the gas, 3×3 k-points and 570 eV", "doubts": ["Some of these results are doubtful; see the notes after them."], "whole_molecule": {"held_by": "2 bonds between its Ir and the face's Ru, 4 bonds between its O and the face's Ru and 3 bonds between its C and the face's Ru", "shortest_distances_Å": {"its Ir to the face's Ru": 2.57, "its O to the face's Ru": 2.08, "its C to the face's Ru": 2.2}, "its_most_stretched_bond": "Ir–O, by 108%", "bader_charge_of_the_bound_molecule_e": -1.2, "binding_energy_eV": {"r²SCAN+rVV10": -4.49, "rev-vdW-DF2": -3.48, "optB88-vdW": -3.34, "spread": "1.15 eV (26%)"}, "vibrations": "calculated", "desorption": {"log10_prefactor_per_second_at_250_C": 22.9, "log10_rate_constant_per_second": {"r²SCAN+rVV10": [-32.6, -21.9, -14.8], "rev-vdW-DF2": [-20.6, -12.3, -6.6], "optB88-vdW": [-18.9, -10.9, -5.5], "spread": [13.7, 11.0, 9.3]}}}, "fastest_reaction_by_r²SCAN+rVV10_at_250_C": {"equation": "Ir(acac)₃ → C₁₅H₂₀IrO₆* + H*, by C–H scission", "doubts": ["Some of these results are doubtful; see the notes after them."], "sort": "scission of one of its C–H bonds", "lengths_at_its_top_Å": {"C–H, parting": 1.41}, "bader_charge_of_the_gas's_atoms_at_its_end_e": -1.47, "vibrations": "calculated", "log10_prefactor_per_second_at_250_C": 13.2, "notes_on_the_results": {"doubts": ["By r²SCAN+rVV10 at 250 °C its H could return within a second, so its rate holds only if that H is carried off.", "Its reaction energy is that of a lower form of the product, to which no way was calculated."]}}, "other_reactions": [{"equation": "Ir(acac)₃ → Ir(acac)₂* + acac*", "no_result": "DFT followed it, but its top, its product or its rate was unsound, so its values are left out. As calculated it wasn't clearly faster than those that are given, though it might be."}], "notes_on_the_results": {"doubts": ["The bound molecule comes within 2.8 Å of its periodic image, so its energy includes that contact.", "The bound molecule has a bond far longer than in the gas (Ir–O, by 108%), so it's only loosely called whole. Its binding, and the barriers that count from it, are those of a molecule that has already opened or partly come apart."]}}, "Si₃N₄": {"cell": "2.33 nm², 210 atoms before the gas, 1×1 k-points and 570 eV", "whole_molecule": {"held_by": "2 hydrogen bonds between its O and the face's H", "shortest_distances_Å": {"its O to the face's H": 2.24}, "bader_charge_of_the_bound_molecule_e": -0.04, "binding_energy_eV": {"r²SCAN+rVV10": -1.07, "rev-vdW-DF2": -0.89, "optB88-vdW": -1.22, "HSE06-D3(BJ)": -1.24, "ωB97M-V": -1.18, "spread": "0.35 eV (33%)"}, "vibrations": "calculated", "desorption": {"log10_prefactor_per_second_at_250_C": 19.2, "log10_rate_constant_per_second": {"r²SCAN+rVV10": [7.7, 10.0, 11.4], "rev-vdW-DF2": [9.9, 11.7, 12.9], "optB88-vdW": [5.9, 8.5, 10.2], "HSE06-D3(BJ)": [5.8, 8.4, 10.1], "ωB97M-V": [6.4, 8.9, 10.5], "spread": [4.1, 3.3, 2.8]}}}, "fastest_reaction_by_r²SCAN+rVV10_at_250_C": {"equation": "N–H* + Ir(acac)₃ → N–Ir(acac)₂* + Hacac", "sort": "exchange of its acac with the face's N–H", "lengths_at_its_top_Å": {"N–H, parting": 1.01, "H–O, forming": 3.17, "Ir–N, forming": 2.8}, "reaction_energy_with_the_by_product_in_the_gas_eV": {"r²SCAN+rVV10": 1.17, "rev-vdW-DF2": 1.07, "optB88-vdW": 0.9, "HSE06-D3(BJ)": 0.95, "ωB97M-V": 1.13, "spread": "0.27 eV (23%)"}, "desorption_barrier_of_the_by_product_eV": {"r²SCAN+rVV10": 1.41, "rev-vdW-DF2": 1.18, "optB88-vdW": 1.36, "HSE06-D3(BJ)": 1.34, "ωB97M-V": 1.5, "spread": "0.32 eV (23%)"}, "vibrations": "calculated", "log10_prefactor_per_second_at_250_C": 12.1}}}, "co_reactant_on_the_clean_surface": {"Ru(0001)": {"cell": "1.01 nm², 64 atoms before the gas, 3×3 k-points and 510 eV", "doubts": ["Some of these results are doubtful; see the notes after them."], "whole_molecule": {"held_by": "2 bonds between its H and the face's Ru", "shortest_distances_Å": {"its H to the face's Ru": 1.7}, "its_most_stretched_bond": "H–H, by 28%", "bader_charge_of_the_bound_molecule_e": -0.07, "binding_energy_eV": {"r²SCAN+rVV10": -0.68, "rev-vdW-DF2": -0.51, "optB88-vdW": -0.43, "spread": "0.25 eV (37%)"}, "vibrations": "calculated", "desorption": {"log10_prefactor_per_second_at_250_C": 14.7, "log10_rate_constant_per_second": {"r²SCAN+rVV10": [7.1, 8.5, 9.5], "rev-vdW-DF2": [9.1, 10.2, 10.9], "optB88-vdW": [10.1, 11.0, 11.6], "spread": [3.0, 2.5, 2.1]}}}, "fastest_reaction_by_r²SCAN+rVV10_at_250_C": {"equation": "H₂ → H* + H*", "doubts": ["Some of these results are doubtful; see the notes after them."], "sort": "scission of its H–H bond", "lengths_at_its_top_Å": {"H–H, parting": 1.17}, "bader_charge_of_the_gas's_atoms_at_its_end_e": -0.56, "barrier_eV": {"r²SCAN+rVV10": 0.02, "rev-vdW-DF2": 0.03, "optB88-vdW": 0.04, "spread": "0.02 eV"}, "top_eV": {"r²SCAN+rVV10": -0.66, "rev-vdW-DF2": -0.48, "optB88-vdW": -0.38, "spread": "0.28 eV (42%)"}, "reaction_energy_eV": {"r²SCAN+rVV10": -1.38, "rev-vdW-DF2": -1.17, "optB88-vdW": -1.04, "spread": "0.34 eV (25%)"}, "vibrations": "calculated", "notes_on_the_results": {"doubts": ["By r²SCAN+rVV10 at 250 °C its H could return within a second, so its rate holds only if that H is carried off."]}}, "log10_rate_of_the_fastest_reaction_per_site_per_second": {"r²SCAN+rVV10": [6.3, 6.2, 6.2], "rev-vdW-DF2": [6.3, 6.2, 6.2], "optB88-vdW": [6.3, 6.2, 6.2], "spread": [0.0, 0.0, 0.0]}, "notes_on_the_results": {"doubts": ["The bound molecule has a bond far longer than in the gas (H–H, by 28%), so it's only loosely called whole."]}}}, "comparison": {"about": "These are calculated steps on ideal slabs, and no forecast of whether or where a film grows, even where the methods agree. A rule that we built on such steps called 22 of 50 published cases of selective deposition rightly (44%), where always saying “no selectivity” gets 25. What follows comes from the same states as the rates above. The precursor's uptake is how often an empty site gains it for at least a second. Where the bound molecule stays that long, every collision is assumed to count, less any that a calculated saddle before that state turns back. Otherwise it's the collisions times the chance of its likeliest reaction that leaves its central atom there. It has a range where a product can fall back or carry that atom off, or where the whole molecule, if it ignored its neighbours, would fill most sites but leaves within a second, as the further step that uses that state up takes a second or no time. Where r²SCAN+rVV10 has a by-product leave within that second, its calculated exit is the further step, and gives no range.", "log10_of_the_precursor's_uptake_on_Ru(0001)_over_that_on_Si₃N₄": {"r²SCAN+rVV10": [16.5, 14.7, 13.5], "rev-vdW-DF2": [18.0, 15.9, 14.5], "optB88-vdW": [13.7, 12.5, 11.6], "spread": [4.3, 3.4, 2.9]}, "at_250_C": "By r²SCAN+rVV10, on Ru(0001) the precursor binds by 4.5 eV and stays, and is assumed to be taken up at every collision, which is an upper limit, as any barrier on its way in is left out. On Ru(0001) its bound state already has a bond far longer than in the gas, and so is partly reacted. On Si₃N₄ the precursor is taken up by reacting (N–H* + Ir(acac)₃ → N–Ir(acac)₂* + Hacac), at under 10^-10 s⁻¹. Its calculated uptake is at least tenfold faster on Ru(0001) by all 3 methods."}}